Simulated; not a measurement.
{"formula": "BaAu", "space_group": "Pnma", "property": "phonon spectrum", "method": {"name": "harmonic phonons by finite displacements in r²SCAN", "program": "The DFT code for the forces and phonopy 4.13 for the interpolation, with our own scripts for the force constants and sums", "known_error": "In our tests on crystals that r²SCAN makes metals without moments, the entropy at 298 K was typically 2% from the measured one and at worst 13% too low (13 crystals), the highest optical frequency at Γ, without any longitudinal shift, typically 4% and at worst 14% (14), and the zone's boundary wasn't tested."}, "notes": ["The force constants are from frozen waves at 10 distinct wavevectors, on a superlattice that is at least 12 Å across.", "The electrons are smeared by 0.15 eV, which weakens any anomaly that comes from the Fermi surface.", "The sums over the modes are given whether or not the crystal survives to each temperature, and leave out anharmonicity, thermal expansion and the electrons' part.", "The k-points can move a metal's low modes far: in our tests a denser mesh raised one by half in one metal, and made a large imaginary one real in another.", "An instability that the Fermi surface causes between the calculated wavevectors could be missed, as could a weak one to a uniform strain.", "The Debye temperature is that of a Debye spectrum with the same mean frequency, and can lie far from the usual one, which rests on the sound waves.", "The dispersion's lines are in the reciprocal axes of the conventional cell, and run from Γ up to the wave that doubles the primitive cell. A point with * is interpolated, which is least sure for the lowest branches, and can make a real mode imaginary.", "Wavevectors q are in the reciprocal axes of the conventional cell.", "The values leave out spin–orbit coupling."], "structure": {"cell": {"a": 8.364, "b": 5.002, "c": 6.403}, "sites": [["Ba", "4c", 0.1857, 0.25, 0.14], ["Au", "4c", 0.0381, 0.25, 0.6378]], "relaxed_in": "r²SCAN", "starting_structure": "a measured one from the Crystallography Open Database"}, "values": {"has_imaginary_modes": false, "highest_frequency_cm-1": 102, "optical_frequencies_at_gamma_cm-1": [40, 41, 42, 47, 48, 54, 55, 58, 59, 61, 69, 71, 74, 74, 76, 76, 83, 89, 95, 98, 100], "frequencies_at_zone_boundary_cm-1": {"q = (1/2, 0, 0)": [25, 25, 28, 28, 43, 43, 46, 46, 47, 47, 56, 56, 69, 69, 72, 72, 74, 74, 84, 84, 89, 89, 97, 97], "q = (0, 0, 1/2)": [31, 31, 33, 33, 47, 47, 52, 52, 53, 53, 57, 57, 68, 68, 68, 68, 75, 75, 79, 79, 84, 84, 98, 98], "q = (0, 1/2, 0)": [32, 32, 38, 38, 45, 45, 46, 46, 51, 51, 57, 57, 70, 70, 72, 72, 78, 78, 85, 85, 86, 86, 95, 95], "q = (1/2, 0, 1/2)": [35, 35, 40, 40, 40, 40, 45, 45, 56, 56, 56, 56, 68, 68, 74, 74, 77, 77, 81, 81, 89, 89, 90, 90], "q = (1/2, 1/2, 0)": [36, 36, 36, 36, 45, 45, 45, 45, 55, 55, 55, 55, 71, 71, 71, 71, 84, 84, 84, 84, 89, 89, 89, 89], "q = (0, 1/2, 1/2)": [40, 40, 45, 45, 50, 50, 50, 50, 52, 52, 56, 56, 57, 57, 64, 64, 71, 71, 91, 91, 92, 92, 100, 100], "q = (1/2, 1/2, 1/2)": [42, 42, 42, 42, 48, 48, 48, 48, 52, 52, 52, 52, 64, 64, 64, 64, 80, 80, 80, 80, 98, 98, 98, 98]}, "dispersion_cm-1": {"(ζ, 0, 0)": {"ζ = 0": [0, 0, 0, 40, 41, 42, 47, 48, 54, 55, 58, 59, 61, 69, 71, 73, 74, 76, 76, 83, 89, 95, 97, 100], "ζ = 1/8*": [7, 7, 12, 38, 42, 43, 46, 47, 53, 55, 57, 60, 61, 69, 71, 72, 75, 76, 78, 82, 89, 95, 97, 99], "ζ = 1/4*": [13, 14, 23, 34, 40, 43, 45, 47, 51, 55, 55, 59, 65, 70, 70, 71, 76, 77, 79, 81, 88, 96, 97, 97], "ζ = 3/8*": [19, 21, 30, 34, 34, 45, 46, 47, 49, 51, 55, 58, 69, 69, 69, 72, 74, 76, 81, 85, 86, 93, 97, 97], "ζ = 1/2": [25, 25, 28, 28, 43, 43, 46, 46, 47, 47, 56, 56, 69, 69, 72, 72, 74, 74, 84, 84, 89, 89, 97, 97]}, "(0, ζ, 0)": {"ζ = 0": [0, 0, 0, 40, 41, 42, 47, 48, 54, 55, 58, 59, 61, 69, 71, 73, 74, 76, 76, 83, 89, 95, 97, 100], "ζ = 1/8*": [12, 13, 20, 40, 42, 43, 45, 49, 52, 55, 55, 58, 62, 69, 73, 73, 75, 76, 78, 85, 89, 94, 96, 99], "ζ = 1/4*": [21, 24, 36, 41, 42, 43, 48, 48, 48, 52, 54, 55, 66, 70, 71, 74, 78, 78, 80, 87, 89, 91, 93, 98], "ζ = 3/8*": [28, 34, 36, 39, 42, 45, 46, 51, 52, 52, 53, 54, 69, 69, 72, 73, 77, 82, 83, 84, 88, 89, 93, 97], "ζ = 1/2": [32, 32, 38, 38, 45, 45, 46, 46, 51, 51, 57, 57, 70, 70, 72, 72, 78, 78, 85, 85, 86, 86, 95, 95]}, "(0, 0, ζ)": {"ζ = 0": [0, 0, 0, 40, 41, 42, 47, 48, 54, 55, 58, 59, 61, 69, 71, 73, 74, 76, 76, 83, 89, 95, 97, 100], "ζ = 1/8*": [8, 9, 16, 41, 41, 41, 49, 49, 53, 54, 59, 60, 61, 66, 71, 73, 75, 75, 76, 85, 88, 93, 96, 101], "ζ = 1/4*": [17, 17, 30, 39, 41, 46, 48, 50, 52, 54, 59, 60, 62, 64, 70, 72, 74, 76, 78, 86, 87, 90, 93, 102], "ζ = 3/8*": [24, 25, 35, 41, 43, 44, 50, 51, 53, 54, 57, 59, 65, 65, 70, 71, 71, 77, 81, 81, 83, 88, 95, 101], "ζ = 1/2": [31, 31, 33, 33, 47, 47, 52, 52, 53, 53, 57, 57, 68, 68, 68, 68, 75, 75, 79, 79, 84, 84, 98, 98]}}, "density_of_states": {"bin_width_cm-1": 10, "percent_of_modes": [0, 1, 3, 10, 19, 18, 11, 13, 12, 13, 0]}, "mean_frequency_cm-1": 63, "mean_frequency_by_element_cm-1": {"Ba": 74, "Au": 52}, "debye_temperature_of_the_mean_frequency_K": 120, "widest_gap_cm-1": 0, "zero_point_energy_meV_per_atom": 11.6, "vibrational_free_energy_meV_per_atom": {"50 K": 9, "100 K": -3, "200 K": -44, "298 K": -97, "600 K": -304, "1000 K": -639}, "vibrational_entropy_J_per_K_mol_atoms": {"50 K": 15.2, "100 K": 30.0, "200 K": 46.7, "298 K": 56.5, "600 K": 73.9, "1000 K": 86.6}, "isochoric_heat_capacity_J_per_K_mol_atoms": {"50 K": 19.0, "100 K": 23.2, "200 K": 24.5, "298 K": 24.7, "600 K": 24.9, "1000 K": 24.9}, "isochoric_specific_heat_at_298_K_J_per_g_K": 0.148, "mean_on_site_force_constant_N_per_m": {"Ba": 47, "Au": 33}, "rms_displacement_along_one_axis_at_298_K_Å": {"Ba": 0.127, "Au": 0.14}, "rms_displacement_along_one_axis_at_0_K_Å": {"Ba": 0.044, "Au": 0.043}, "rms_displacement_by_axis_at_298_K_Å": {"Ba": {"a": 0.129, "b": 0.128, "c": 0.125}, "Au": {"a": 0.135, "b": 0.142, "c": 0.143}}}, "ground_state": {"method": "r²SCAN", "program": "dft", "energy_above_hull_meV_per_atom": 0, "magnetic_order": "none"}, "notes_on_the_results": {"notes": ["The zone's boundary is listed only where a wave doubles the cell. The softest mode there has 63% of its kinetic energy on Au and 37% on Ba, and moves the atoms mostly along c.", "The spectrum has no gap wider than 6 cm⁻¹."]}, "run_times": {"this_property": ["r²SCAN single point (8 atoms, 384 k-points): 30 s on 4 vCPUs (AMD EPYC).", "r²SCAN single point, 44 runs: from 26 s (8 atoms, 384 k-points) to 2.9 min (32 atoms, 96 k-points) on 16 vCPUs (AMD EPYC), summing to 56 min.", "phonopy, phonon spectrum and thermal properties from given force constants (8 atoms): 1 s on 4 vCPUs (AMD EPYC).", "phonopy, phonon density of states from given force constants (8 atoms): 2 s on 4 vCPUs (AMD EPYC).", "phonopy, phonon dispersion from given force constants (8 atoms): 2 s on 4 vCPUs (AMD EPYC).", "Together these used 15 vCPU-hours."]}}